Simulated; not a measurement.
{"film": "amorphous In–Ga–Zn oxide (In:Ga:Zn = 1:1:2)", "defect": "one added H", "method": "Plane-wave PAW DFT in VASP 6.6.1, with the potentials In_d, Ga_d_GW, Zn, O and H, at 450 eV, in a periodic amorphous cell of about 72 metal atoms, made self-consistent at the one k-point (¼, ¼, ¼). Each run begins with a rough one in PBEsol, which in a charged cell gives a BRMIX warning, as it starts from neutral atoms. Every run is a single point at a structure that r²SCAN relaxed in our DFT code, in a cell that a learned potential had quenched. A defect's structure is a minimum from a search about one site. It needn't be the lowest there, nor its charge the stable one. The cell has one defect for about 100 O, and a uniform background cancels any charge. Its O are matched to the perfect film's by the least movement, which also names any vacant site, and a distance from the defect is from the nearest of that site and its H. r²SCAN and LAK are meta-GGAs, and HSE06 is a screened hybrid. A quadrupole coupling, as NMR sees it, is C_Q = eQV_zz/h, where V_zz is the largest principal value in size of the electric field gradient at the nucleus, with the atoms at rest and no spin. η is that tensor's asymmetry, from 0 to 1, and near 1 the sign of C_Q means little. Q is 2.85783 for ²H, −25.58 for ¹⁷O, 772 for ¹¹⁵In, 107 for ⁷¹Ga and 122 for ⁶⁷Zn, in mb (Pyykkö, Mol. Phys. 116, 1328, 2018), the last good to 8%. The cores are frozen, so their polarisation is left out. The atoms described are any H, any hydroxyl's O, the nearest metal to any H on metal and, where electrons are trapped, the nearby metal or pair of metals whose spheres gain most s electrons in r²SCAN. Beside an H, those must also match the metals that hold the electrons in our DFT code. If that leaves no O or no metal, the most changed one is added, which is that within 4 Å whose 1s level the defect moves most, up or down. In, Ga and Zn count as bonded to O within 2.65, 2.35 and 2.5 Å, and to H within 2.45, 2.2 and 2.25, and H to O within 1.3.", "film's_making": "The film is modelled by 8 cubic, periodic and stoichiometric cells of 162 atoms, with no surface and no hydrogen of their own. A learned potential cooled each from a melt, at 30 K/ps from 1,900 to 700 K, at no pressure. Most compositions were cooled more slowly, but those like this one then tend to crystallise. r²SCAN relaxed the cells to zero pressure, though a cube keeps a shear stress of about 1 GPa, and aged them: it put a vacancy (neutral, and +2) or a proton at each O, or a hydride beside each metal atom, relaxed, undid that and relaxed again, and kept any form that was over 0.04 eV lower with no O–O or metal–metal bond. A wider search can still find lower ones. A sputtered or ALD film isn't made so, and its structure may differ.", "known_errors": "Against PySCF's r²SCAN with all electrons in 11 small molecules, the gradients at In, Ga and Zn were on average 10 to 12% too small with the usual potentials, and 2 to 4% with semicore ones, which free the next s and p shells. With either they were about 4% too small at O, and 3% too large at H. In four cells of amorphous InGaZnO₄, semicore potentials raised In's by 10%, Ga's by 9% and Zn's by 4%. No value here is corrected for that. In five defects' cells with the usual potentials, a cutoff of 600 eV or four k-points moved an element's in r²SCAN by under 1% on average. No larger cell was tried, and no second code has repeated a film.", "lab_check": "Against seven measured couplings of Zn, Ga and O in crystalline oxides and hydroxides, r²SCAN's median miss was 20%, which misses our bar of 15%, LAK's 20% and HSE06's 18%. r²SCAN's were 20 to 26% too small at three Ga, 43% at the one Zn, and up to 17% too large at three O. With semicore potentials, which we tried afterwards, its median miss was 18%. We found none at In or H, or in a film.", "series": "Quadrupole couplings: added H atoms in amorphous In–Ga–Zn oxide (In:Ga:Zn = 1:1:2)", "cell": {"name": "cell 5, site 81", "atoms_with_no_defect": "In18 Ga18 Zn36 O90", "side_Å": 12.83, "film's_density_g/cm³": 5.67}, "charge": "+1", "hydrogen_is": "a hydroxyl", "atoms_within_4_Å_of_the_defect_or_described_below,_by_their_numbers_in_this_cell,_xyz_in_Å": "H 162: 0.00 0.00 0.00; O 160: 0.09 0.90 -0.34; Zn 55: -1.62 1.41 -1.36; Zn 65: 1.80 1.22 -1.43; In 8: 0.35 2.21 1.62; O 161: 0.79 0.52 2.64; Zn 58: 0.57 -2.79 0.00; O 157: 1.15 -2.10 -1.67; Zn 54: 0.09 -0.94 -2.78; O 135: -1.67 -0.16 -2.62; O 94: 2.35 -2.03 0.88; O 117: -1.13 -2.99 0.88; Zn 38: 2.87 -1.41 -1.00; O 86: 2.11 2.57 0.52; Zn 70: 2.31 -0.77 2.38; O 144: 1.08 0.66 -3.29; O 81: 3.44 0.41 -0.68; O 142: -3.19 1.50 -0.30; O 116: -1.13 3.42 0.73; O 108: -1.09 3.12 -2.22", "nuclei": [{"nucleus": "²H of atom 162", "is": "a hydroxyl's H", "neighbours_(and_how_many_O_each_metal_has)": "nearest O at 0.966 and 2.81 Å; its O has Zn at 2.05 Å (5 O), Zn at 2.06 Å (4 O), In at 2.37 Å (5 O)", "C_Q_MHz": {"r²SCAN": 0.307, "LAK": 0.308, "HSE06": 0.309}, "η": {"r²SCAN": 0.01, "LAK": 0.01, "HSE06": 0.01}}, {"nucleus": "¹⁷O of atom 160", "is": "a hydroxyl's O", "neighbours_(and_how_many_O_each_metal_has)": "Zn at 2.05 Å (5 O), Zn at 2.06 Å (4 O), In at 2.37 Å (5 O); H at 0.966 Å", "from_the_defect_Å": 0.97, "in_the_perfect_film": "Zn at 1.90 Å (4 O), Zn at 1.93 Å (4 O), In at 2.14 Å (5 O)", "moved_from_there_Å": 0.09, "in_the_perfect_film_in_r²SCAN": {"C_Q_MHz": 3.78, "η": 0.49}, "C_Q_MHz": {"r²SCAN": -6.79, "LAK": -7.08, "HSE06": -6.81}, "η": {"r²SCAN": 0.26, "LAK": 0.26, "HSE06": 0.25}}, {"nucleus": "⁶⁷Zn of atom 55", "is": "the most changed metal within 4 Å", "neighbours": "O at 1.90, 1.98, 2.02 and 2.06 Å; nearest metal Zn at 3.05 Å", "from_the_defect_Å": 2.55, "in_the_perfect_film": "O at 1.92, 1.93, 2.06 and 2.07 Å; nearest metal Zn at 3.05 Å", "moved_from_there_Å": 0.19, "in_the_perfect_film_in_r²SCAN": {"C_Q_MHz": -20.5, "η": 0.15}, "C_Q_MHz": {"r²SCAN": 15.7, "LAK": 16.1, "HSE06": 16.3}, "η": {"r²SCAN": 0.91, "LAK": 0.89, "HSE06": 0.94}}], "other_atoms_within_4_Å": {"columns": "the atom (and its neighbours), its distance from the defect in Å, C_Q in MHz in the perfect film in r²SCAN, the same here in r²SCAN, LAK and HSE06, and η here in r²SCAN", "rows": ["Zn 65 (5 O, was 4 O) 2.60 22.8 15.1 15.4 15.2 0.35", "In 8 (5 O) 2.76 -174 -272 -269 -293 0.32", "O 161 (InGaZn) 2.81 5.41 6.17 5.72 6.38 0.57", "Zn 58 (4 O) 2.85 26.9 27.6 28.0 28.3 0.77", "O 157 (Zn4) 2.92 -0.83 -0.90 -0.82 -0.93 0.82", "Zn 54 (4 O) 2.94 -20.2 -17.4 -17.6 -18.1 0.48", "O 135 (In2Zn2) 3.11 -2.35 -2.40 -2.31 -2.46 0.55", "O 94 (GaZn3) 3.23 3.51 3.47 3.35 3.56 0.78", "O 117 (InGaZn) 3.32 4.50 4.37 4.01 4.58 0.73", "Zn 38 (4 O) 3.35 26.4 26.1 26.7 26.4 0.19", "O 86 (In2GaZn) 3.36 3.42 3.14 3.00 3.30 0.21", "Zn 70 (4 O) 3.40 -22.9 -16.6 -16.9 -17.4 0.75", "O 144 (InZn3) 3.53 4.01 4.16 3.93 4.30 0.20", "O 81 (InGaZn2) 3.53 2.85 -2.59 -2.50 -2.68 0.94", "O 142 (InZn2) 3.54 5.02 5.03 4.51 5.29 0.39", "O 116 (In2Zn2) 3.68 -3.41 -3.70 -3.52 -3.93 0.18", "O 108 (In3Zn) 3.98 -2.60 -2.53 -2.40 -2.63 0.65"]}, "run_times": ["r²SCAN ground state, with core levels and field gradients, in VASP, 2 runs (162 to 163 atoms): 493 to 559 s each on 16 vCPUs (AMD EPYC, Intel Xeon).", "LAK ground state, with core levels and field gradients, in VASP (163 atoms): 1,036 s on 16 vCPUs (AMD EPYC).", "HSE06 ground state, with core levels and field gradients, in VASP (163 atoms): 2,736 s on 16 vCPUs (Intel Xeon)."]}